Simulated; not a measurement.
{"formula": "C17H17O5P", "space_group": "P2_1", "property": "self-trapping of a carrier as a small polaron", "of": {"carrier": "hole"}, "method": {"name": "r²SCAN+rVV10 supercell at one k-point, searched from several distortions in PBEsol, with the carrier's self-interaction avoided by taking its energy from an orbital of the distorted, neutral cell and its forces from a run with a twentieth of it", "program": "VASP 6.6.1, with our DFT code for the permittivities", "known_error": "In 34 cases in oxides and halides, of which only three were free holes, it agreed with measurement on whether a carrier traps itself."}, "notes": ["A starting distortion around a single atom was calculated for C and O, and for no other element.", "Only a few of the crystal's bonds and sites were distorted, so a trap elsewhere isn't ruled out.", "The remaining notes are on the crystal's structure and ground state.", "In a crystal of molecules, the gap in r²SCAN+rVV10 was typically 35 to 45% narrower than by G₀W₀ in our tests."], "values": {"trapping_energy_eV": 0.0}, "structure": {"cell": {"a": 10.508, "b": 7.091, "c": 10.513, "beta": 104.83}, "sites": [["C", "2a", -0.0013, 0, 0.1122], ["C", "2a", 0.0893, 0.4295, 0.2957], ["C", "2a", 0.2426, 0.234, 0.8383], ["C", "2a", 0.2674, 0.0178, 0.4404], ["C", "2a", 0.2665, 0.0518, 0.5701], ["C", "2a", 0.2988, 0.7681, 0.0264], ["C", "2a", 0.3022, 0.2576, 0.9821], ["C", "2a", 0.322, 0.7712, 0.902], ["C", "2a", 0.3322, 0.1409, 0.375], ["C", "2a", 0.3343, 0.2075, 0.6367], ["C", "2a", 0.3419, 0.2371, 0.7754], ["C", "2a", 0.3977, 0.2979, 0.4401], ["C", "2a", 0.4007, 0.3296, 0.5709], ["C", "2a", 0.4026, 0.7598, 0.1407], ["C", "2a", 0.4471, 0.2674, 0.9987], ["C", "2a", 0.4514, 0.7712, 0.8886], ["C", "2a", 0.4701, 0.2602, 0.8736], ["H", "2a", 0.0604, 0.5194, 0.9882], ["H", "2a", 0.0443, 0.5762, 0.8186], ["H", "2a", 0.0723, 0.709, 0.5241], ["H", "2a", 0.0752, 0.2955, 0.3402], ["H", "2a", 0.0983, 0.0504, 0.1208], ["H", "2a", 0.1012, 0.5277, 0.6061], ["H", "2a", 0.1402, 0.5265, 0.3726], ["H", "2a", 0.1441, 0.4105, 0.2217], ["H", "2a", 0.1984, 0.7693, 0.0355], ["H", "2a", 0.2155, 0.8958, 0.3904], ["H", "2a", 0.2169, 0.9543, 0.6207], ["H", "2a", 0.2403, 0.7717, 0.8148], ["H", "2a", 0.3296, 0.1178, 0.2725], ["H", "2a", 0.3825, 0.7506, 0.2366], ["H", "2a", 0.4468, 0.3962, 0.3893], ["H", "2a", 0.4506, 0.4524, 0.6213], ["H", "2a", 0.4706, 0.7724, 0.792], ["P", "2a", 0.0723, 0.2145, 0.7632], ["O", "2a", -0.0053, 0.2998, 0.8603], ["O", "2a", 0.0335, 0.2998, 0.6299], ["O", "2a", 0.0416, -0.0014, 0.7686], ["O", "2a", 0.1329, 0.656, 0.6017], ["O", "2a", 0.2458, 0.2683, 0.0695]], "relaxed_in": "r²SCAN+rVV10", "starting_structure": "a measured one from the Crystallography Open Database"}, "ground_state": {"method": "r²SCAN+rVV10", "program": "our DFT code", "energy_above_hull_meV_per_atom": 202, "magnetic_order": "none"}, "notes_on_the_results": {"notes": ["The supercell has 160 atoms, and its images lie 12.7 Å apart. In that cell, at one mean-value k-point, away from Γ, VASP relaxed seven starting distortions with PBEsol, in which none bound the hole, and then the likeliest of them with r²SCAN+rVV10. In r²SCAN+rVV10, at that k-point, the undistorted cell's highest filled orbital is 90% on C and 10% on O, counting only what lies within spheres about the atoms.", "No self-trapped hole was found. From the likeliest starting structure it spread too far to count as localised in both functionals, even when the forces that it exerts on the atoms were artificially increased. So the trapping energy is given as 0. A large polaron, wider than the cell, isn't ruled out.", "The remaining notes are on the crystal's structure and ground state.", "Its volume ends 8% smaller than in the measured structure from which it began. The calculation leaves out thermal and zero-point expansion."]}, "run_times": {"this_property": ["Our DFT code, r²SCAN single point, 2 runs (80 atoms): 11 s (18 k-points) and 44 s (54 k-points) on 16 vCPUs.", "Our DFT code, r²SCAN single point with band energies, 2 runs (80 atoms, 18 k-points): 66 s (bands at 52 k-points) and 85 s (bands at 31 k-points) on 16 vCPUs (Intel Xeon).", "Our DFT code, r²SCAN DFPT Γ-point phonons, permittivity and Born charges with their ground state (80 atoms, 24 k-points, further k-points of its own for the field's response): 15 min on 16 vCPUs (Intel Xeon).", "pydefect, finite-size charge corrections, 6 runs: 2 to 4 s each on 4 vCPUs, summing to 18 s."]}}